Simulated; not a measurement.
{"subject": "A step of wet etching: the Zn–O bond of Zn(OH)(H₂O)₂–OGa(OH)₂(H₂O), attacked in water by HF₂⁻, with 3 further water molecules", "context": "The cluster is a free molecule that stands for one site of an oxide of In, Ga, Zn or Sn, such as IGZO or ITO, with no lattice to hold it. A metal starts with at most four neighbours here, fewer than it has in many solids, and so may react far more easily than its film. Its levels include its uptake of water, which is taken to be fast, so they aren't like for like with a nonmetal's. It can take up only the case's own few waters, which it shares with any second metal, so it may still have too few. The etchant is met in buffered and dilute HF. Clusters and etchants are crossed systematically, so this needn't be a workable etch, and one step's rate isn't a film's etch rate.", "cluster_smiles": "[OH][Ga]([OH])(<-[OH2])[O:2][Zn:1]([OH])(<-[OH2])<-[OH2]", "etchant_smiles": "[F-:3].F", "numbered_atoms": "1 is the centre, 2 leaves it, and 3 or an atom like it attacks. Protons on N, O, S and halogens are free to move, so the names are of the starting forms.", "total_charge": -1, "method": {"search": "A learned potential (OrbMol-v2), with a correction for the solvent that we fitted to DFT, searched at random for the complexes, intermediates and saddles, with protons passing directly or by way of the other molecules. It kept only paths on which the named etchant breaks the named bond, though a water may bind the centre too, and which leave the cluster's other bonds whole. So an attack by another of the molecules, on another bond or on a capping group may be faster. It also left out structures with a further bridge to a metal, which can be much lower. Most of that search ran on a quicker network that we taught to copy the potential, which then refined the lowest. A second search tried more of the waters on each metal, and other ways of sharing them and their protons, at the minima and saddles of the likelier paths, and a third did so again at those that then seemed to decide the barrier. DFT converged those that seemed clearly lower, and ωB97M-V chose among them. B3LYP-D4 binds each of a metal's ligands about 10 kJ/mol more weakly than ωB97M-V. That, and its liking for H₃O⁺, were then allowed for in choosing those forms, the paths and the side wells. All structures are closed shells, so no path by way of radicals, or of the solid's own electrons and holes, was searched.", "structures_and_vibrations": "B3LYP-D4 in PySCF, in a C-PCM continuum of water with SMD's radii (but at least 2 Å for metals), then converged the lowest candidates, followed each saddle downhill to both its ends by relaxations in short steps, and gave the vibrations, by differences of its forces. Its basis is def2-SVP on H to F, and def2-TZVP on heavier atoms without the main groups' f functions, with diffuse functions on N, chalcogens and halogens. Every structure, vibration and energy here is from DFT or beyond. ", "energies": "Final energies are single points by PySCF, in the def2-TZVPD basis with density fitting, in SMD's continuum of water at 25 °C, with SMD18's radii for Br and I and at least 2 Å for each metal. Elements past Kr have def2's scalar-relativistic core potentials, and there is no other relativity, no spin–orbit coupling and no counterpoise correction. The second continuum is C-PCM, with 1.2 times the van der Waals radii (1.32 Å for H, and at least 2.4 Å for metals) and no surface tensions. The values in a vacuum are on the same structures. There most ions with two or more negative charges don't bind their last electrons, which only the basis holds in. CCSD(T) is a composite estimate of its basis limit in a vacuum, with ωB97M-V's solvation energy added: Hartree–Fock in quadruple zeta, MP2's correlation extrapolated from triple and quadruple zeta (both by PySCF), and Psi4's DLPNO-CCSD(T) less its local MP2 in triple zeta, with its normal cut-offs, but for a tight one on pairs and looser ones on triples. The bases are jun-cc-pV(n+d)Z for H, B to F and Al to Cl, cc-pwCVnZ for the d block, and aug-cc-pwCVnZ less its highest diffuse shell for the heavier p block, with core potentials from Cu on. The d block's outer cores and the heavier p block's d shells are correlated, and other cores are frozen. On 14 small reactions of ours, the local approximation was 0.014 eV (0.6% of their mean size) from canonical CCSD(T) on average, and at most 0.04 eV (3%), and bound every complex a little too weakly.", "charges_and_bond_orders": "Charges, Wiberg's bond orders (both in intrinsic atomic orbitals) and frontier levels are ωB97M-V's in SMD. Atoms are numbered by their lines in that point's own structure, and angles are in degrees.", "free_energies": "A free energy adds to each method's energy the zero-point and thermal terms of a rigid rotor and harmonic oscillator, with Grimme's free-rotor entropy for soft modes, at 1 mol/L. Each state is the lowest arrangement that was found for it, with no symmetry number or entropy of conformers, so values are for one bond. Changes of conformer and of hydrogen bonds, the moves of protons away from an intermediate's centre or within the reactants' and products' complexes, and a metal's uptake of water are all taken to be fast.", "barriers_and_rates": "The barrier is the largest rise in free energy along the path, from the separate reactants, their complex, or any intermediate that is reached before that rise's top. B3LYP-D4, with estimated thermal terms, judges which minima off the path are so reached. But where such a minimum seemed deep enough to raise the barrier, and its way in lay within about 30 kJ/mol of that top, ωB97M-V at 25 °C settles it for all methods. Every method's barrier is along the path that is lowest by ωB97M-V, which needn't be its own lowest. Rates are Eyring's, with no tunnelling or recrossing. The continuum is that of pure water at 25 °C at every temperature, which is a rough stand-in for a hot or concentrated bath, and its own entropy is counted in the energy. Bringing molecules together costs a gas's entropy here, so a barrier from the separate reactants probably grows too fast with temperature, by roughly 15 kJ/mol in 100 K, and these rates give no reliable activation energy."}, "known_errors": "These calculations missed their check against measurements, in every method. On 31 measured rates of molecules in water, ωB97M-V's barriers are 13 kJ/mol (17%) off on average, which is over a hundredfold in rate. It orders 49 of 53 clearly different pairs of molecules' rates rightly, but its differences are about as far off as the measured ones are large. Against 19 etch rates of Si, Ge and their compounds, each taken as one site's barrier, it's 27 kJ/mol (30%) off, and orders only 16 of 21 clear pairs rightly, so it doesn't predict selectivities. Its 22 activation energies are 30 kJ/mol (51%) too low on average. No molecule tested an oxidation, fluoride's attack on Si, or any bond of Si or Ge but Si–O, and nothing tested HfO₂, ZrO₂, a low-k film or any III–V compound but AlN. For metals, ωB97M-V's barriers are 15 kJ/mol (29%) too low on average for eight exchanges on dissolved Al and Ga. Against nine etch rates of metals' oxides they are 44 (54%) too low, and order only 8 of 14 clear pairs rightly. In our own tests, three new searches in place of the one, with an earlier and less thorough way of following them up, moved 102 barriers by 4 kJ/mol (6%) on average, 13 of them by over 10, and by at most 26. Converging and vibrating the structures again in a triple-zeta basis on every atom moved 21 smaller cases' barriers by 1.2 kJ/mol (1.4%) on average, and by at most 4. The forces leave out the grid's response. Adding it, on a finer grid, moved 34 structures' free energies by 0.3 kJ/mol on average (0.4% of a typical barrier), and by at most 3.", "separate_reactants": {"about": "The zero of every level is the cluster alone at 1 mol/L, and the etchant together with its waters at 1 mol/L, each in the continuum. The cluster's form has OH(Ga) and OH(Ga)(Zn) in place of the named form's O(Ga)(Zn) and OH₂(Ga), since none was found that is clearly lower by ωB97M-V. Its metal has taken up no more water there, so the other levels include any that it then binds. The etchant's waters are arranged as in a further search, for forms with fewer hydrogen bonds, whose softer vibrations lower the free energy. ", "cluster": {"centre": "Zn2", "centre's_charge": 1.56, "centre's_neighbours": [{"atoms": "Zn2–O5", "group": "OH(Ga), which leaves", "length_ang": 2.011, "bond_order": 0.14, "charge": -0.97, "hydrogen_bonds_accepted": 0}, {"atoms": "Zn2–O1", "group": "OH", "length_ang": 1.886, "bond_order": 0.29, "charge": -1.19, "hydrogen_bonds_accepted": 0, "angle_from_the_leaving_atom": 126}, {"atoms": "Zn2–O3", "group": "OH₂", "length_ang": 2.064, "bond_order": 0.13, "charge": -0.84, "hydrogen_bonds_accepted": 0, "angle_from_the_leaving_atom": 96}, {"atoms": "Zn2–O4", "group": "OH₂", "length_ang": 2.059, "bond_order": 0.12, "charge": -0.85, "hydrogen_bonds_accepted": 0, "angle_from_the_leaving_atom": 97}], "highest_filled_eV": -10.347, "lowest_empty_eV": 0.293}, "etchant_with_its_waters": {"molecules": "HF₂⁻ + 3 H₂O", "highest_filled_eV": -11.33, "imaginary_modes_counted_as_real_per_cm": ["52i"]}}, "mechanism": "binding first: the metal takes a new group, beside its waters or in place of one, and the bond breaks afterwards", "lowest_path_found": [{"point": "the reactants' complex", "molecules": "GaZnH₁₄O₉⁺ + 2 F⁻ + H₂O", "free_energy_at_25_C_kJ_per_mol": {"ωB97M-V": -12.8, "PBE0-D3(BJ)": -5.4, "r²SCAN-D4": -25.2, "LC-ωPBE-D3(BJ)": -0.3, "ωB97M-V in C-PCM": -32.0}, "energy_without_thermal_terms_by_ωB97M-V_kJ_per_mol": -110.1, "centre": "Zn6", "centre's_charge": 1.56, "centre's_neighbours": [{"atoms": "Zn6–O5", "group": "OH(Ga), which leaves", "length_ang": 2.061, "bond_order": 0.13, "charge": -0.97, "hydrogen_bonds_accepted": 0}, {"atoms": "Zn6–O7", "group": "OH₂", "length_ang": 2.159, "bond_order": 0.11, "charge": -0.86, "hydrogen_bonds_accepted": 0, "angle_from_the_leaving_atom": 92}, {"atoms": "Zn6–O8", "group": "OH₂", "length_ang": 2.152, "bond_order": 0.11, "charge": -0.84, "hydrogen_bonds_accepted": 0, "angle_from_the_leaving_atom": 92}, {"atoms": "Zn6–O9", "group": "OH₂", "length_ang": 2.185, "bond_order": 0.1, "charge": -0.85, "hydrogen_bonds_accepted": 0, "angle_from_the_leaving_atom": 95}, {"atoms": "Zn6–O12", "group": "OH₂", "length_ang": 2.136, "bond_order": 0.11, "charge": -0.83, "hydrogen_bonds_accepted": 0, "angle_from_the_leaving_atom": 91}, {"atoms": "Zn6–O13", "group": "OH₂", "length_ang": 2.176, "bond_order": 0.11, "charge": -0.84, "hydrogen_bonds_accepted": 0, "angle_from_the_leaving_atom": 175}]}, {"point": "saddle 1", "what": "Between the two ends of its descents, Zn6–F10 forms.", "unstable_mode_per_cm": "95i", "that_mode_mostly_changes": ["Zn6–F10"], "free_energy_at_25_C_kJ_per_mol": {"ωB97M-V": 6.7, "PBE0-D3(BJ)": 9.4, "r²SCAN-D4": -8.8, "LC-ωPBE-D3(BJ)": 17.0, "ωB97M-V in C-PCM": -8.5}, "energy_without_thermal_terms_by_ωB97M-V_kJ_per_mol": -90.6, "centre": "Zn6", "centre's_charge": 1.56, "centre's_neighbours": [{"atoms": "Zn6–O5", "group": "OH(Ga), which leaves", "length_ang": 2.051, "bond_order": 0.14, "charge": -0.97, "hydrogen_bonds_accepted": 0}, {"atoms": "Zn6–O1", "group": "OH₂", "length_ang": 2.102, "bond_order": 0.12, "charge": -0.85, "hydrogen_bonds_accepted": 0, "angle_from_the_leaving_atom": 93}, {"atoms": "Zn6–O7", "group": "OH₂", "length_ang": 2.172, "bond_order": 0.11, "charge": -0.83, "hydrogen_bonds_accepted": 0, "angle_from_the_leaving_atom": 159}, {"atoms": "Zn6–O8", "group": "OH₂", "length_ang": 2.072, "bond_order": 0.13, "charge": -0.84, "hydrogen_bonds_accepted": 0, "angle_from_the_leaving_atom": 102}, {"atoms": "Zn6–O9", "group": "OH₂", "length_ang": 2.099, "bond_order": 0.14, "charge": -0.86, "hydrogen_bonds_accepted": 0, "angle_from_the_leaving_atom": 89}, {"atoms": "Zn6–F10", "group": "F", "length_ang": 2.557, "bond_order": 0.04, "charge": -0.75, "hydrogen_bonds_accepted": 3, "angle_from_the_leaving_atom": 95}]}, {"point": "intermediate 1", "what": "an intermediate with the bond whole, and a new group other than water on the metal", "molecules": "GaZnH₁₂O₈F + F⁻ + 2 H₂O", "free_energy_at_25_C_kJ_per_mol": {"ωB97M-V": -24.1, "PBE0-D3(BJ)": -11.4, "r²SCAN-D4": -31.9, "LC-ωPBE-D3(BJ)": -8.7, "ωB97M-V in C-PCM": -30.0}, "energy_without_thermal_terms_by_ωB97M-V_kJ_per_mol": -114.6, "centre": "Zn6", "centre's_charge": 1.57, "centre's_neighbours": [{"atoms": "Zn6–O5", "group": "OH(Ga), which leaves", "length_ang": 2.097, "bond_order": 0.12, "charge": -0.95, "hydrogen_bonds_accepted": 0}, {"atoms": "Zn6–O7", "group": "OH₂", "length_ang": 2.16, "bond_order": 0.11, "charge": -0.85, "hydrogen_bonds_accepted": 0, "angle_from_the_leaving_atom": 94}, {"atoms": "Zn6–O8", "group": "OH₂", "length_ang": 2.189, "bond_order": 0.1, "charge": -0.83, "hydrogen_bonds_accepted": 0, "angle_from_the_leaving_atom": 86}, {"atoms": "Zn6–O9", "group": "OH₂", "length_ang": 2.159, "bond_order": 0.1, "charge": -0.83, "hydrogen_bonds_accepted": 0, "angle_from_the_leaving_atom": 88}, {"atoms": "Zn6–F10", "group": "F", "length_ang": 1.983, "bond_order": 0.15, "charge": -0.82, "hydrogen_bonds_accepted": 1, "angle_from_the_leaving_atom": 174}, {"atoms": "Zn6–O12", "group": "OH₂", "length_ang": 2.21, "bond_order": 0.09, "charge": -0.8, "hydrogen_bonds_accepted": 0, "angle_from_the_leaving_atom": 86}]}, {"point": "saddle 2", "what": "Between the two ends of its descents, Zn6–F11 forms.", "unstable_mode_per_cm": "80i", "that_mode_mostly_changes": ["Zn6–F11"], "free_energy_at_25_C_kJ_per_mol": {"ωB97M-V": -8.2, "PBE0-D3(BJ)": 1.6, "r²SCAN-D4": -18.2, "LC-ωPBE-D3(BJ)": 7.0, "ωB97M-V in C-PCM": -16.1}, "energy_without_thermal_terms_by_ωB97M-V_kJ_per_mol": -102.8, "centre": "Zn6", "centre's_charge": 1.57, "centre's_neighbours": [{"atoms": "Zn6–O5", "group": "OH(Ga), which leaves", "length_ang": 2.051, "bond_order": 0.14, "charge": -0.96, "hydrogen_bonds_accepted": 0}, {"atoms": "Zn6–O7", "group": "OH₂", "length_ang": 2.171, "bond_order": 0.11, "charge": -0.82, "hydrogen_bonds_accepted": 0, "angle_from_the_leaving_atom": 93}, {"atoms": "Zn6–O8", "group": "OH₂", "length_ang": 2.155, "bond_order": 0.11, "charge": -0.83, "hydrogen_bonds_accepted": 0, "angle_from_the_leaving_atom": 88}, {"atoms": "Zn6–O9", "group": "OH₂", "length_ang": 2.107, "bond_order": 0.11, "charge": -0.84, "hydrogen_bonds_accepted": 0, "angle_from_the_leaving_atom": 93}, {"atoms": "Zn6–F10", "group": "F", "length_ang": 1.959, "bond_order": 0.16, "charge": -0.82, "hydrogen_bonds_accepted": 1, "angle_from_the_leaving_atom": 161}, {"atoms": "Zn6–F11", "group": "F", "length_ang": 2.633, "bond_order": 0.04, "charge": -0.7, "hydrogen_bonds_accepted": 4, "angle_from_the_leaving_atom": 69}]}, {"point": "intermediate 2", "what": "an intermediate with the bond whole, and a new group other than water on the metal", "molecules": "GaZnH₁₀O₇F₂⁻ + 3 H₂O", "free_energy_at_25_C_kJ_per_mol": {"ωB97M-V": -28.0, "PBE0-D3(BJ)": -14.6, "r²SCAN-D4": -35.9, "LC-ωPBE-D3(BJ)": -10.4, "ωB97M-V in C-PCM": -38.1}, "energy_without_thermal_terms_by_ωB97M-V_kJ_per_mol": -113.6, "centre": "Zn6", "centre's_charge": 1.57, "centre's_neighbours": [{"atoms": "Zn6–O5", "group": "OH(Ga), which leaves", "length_ang": 2.118, "bond_order": 0.11, "charge": -0.95, "hydrogen_bonds_accepted": 0}, {"atoms": "Zn6–O7", "group": "OH₂", "length_ang": 2.208, "bond_order": 0.1, "charge": -0.82, "hydrogen_bonds_accepted": 0, "angle_from_the_leaving_atom": 95}, {"atoms": "Zn6–O8", "group": "OH₂", "length_ang": 2.196, "bond_order": 0.1, "charge": -0.84, "hydrogen_bonds_accepted": 0, "angle_from_the_leaving_atom": 87}, {"atoms": "Zn6–O9", "group": "OH₂", "length_ang": 2.178, "bond_order": 0.1, "charge": -0.83, "hydrogen_bonds_accepted": 0, "angle_from_the_leaving_atom": 85}, {"atoms": "Zn6–F10", "group": "F", "length_ang": 2.006, "bond_order": 0.14, "charge": -0.81, "hydrogen_bonds_accepted": 1, "angle_from_the_leaving_atom": 175}, {"atoms": "Zn6–F11", "group": "F", "length_ang": 2.055, "bond_order": 0.12, "charge": -0.76, "hydrogen_bonds_accepted": 2, "angle_from_the_leaving_atom": 88}]}, {"point": "saddle 3", "what": "Between the two ends of its descents, Zn6–O5 breaks.", "unstable_mode_per_cm": "101i", "that_mode_mostly_changes": ["O5–Zn6"], "free_energy_at_25_C_kJ_per_mol": {"ωB97M-V": -4.2, "PBE0-D3(BJ)": 5.0, "r²SCAN-D4": -14.6, "LC-ωPBE-D3(BJ)": 12.0, "ωB97M-V in C-PCM": -18.8}, "energy_without_thermal_terms_by_ωB97M-V_kJ_per_mol": -97.3, "note": "By ωB97M-V, with the thermal terms, it lies under a neighbouring minimum, and so is no barrier from that side.", "centre": "Zn6", "centre's_charge": 1.57, "centre's_neighbours": [{"atoms": "Zn6–O5", "group": "OH(Ga), which leaves", "length_ang": 2.694, "bond_order": 0, "charge": -0.9, "hydrogen_bonds_accepted": 1}, {"atoms": "Zn6–O7", "group": "OH₂", "length_ang": 2.17, "bond_order": 0.11, "charge": -0.83, "hydrogen_bonds_accepted": 0, "angle_from_the_leaving_atom": 89}, {"atoms": "Zn6–O9", "group": "OH₂", "length_ang": 2.147, "bond_order": 0.12, "charge": -0.83, "hydrogen_bonds_accepted": 0, "angle_from_the_leaving_atom": 86}, {"atoms": "Zn6–F10", "group": "F", "length_ang": 1.974, "bond_order": 0.14, "charge": -0.82, "hydrogen_bonds_accepted": 1, "angle_from_the_leaving_atom": 178}, {"atoms": "Zn6–F11", "group": "F", "length_ang": 1.982, "bond_order": 0.15, "charge": -0.8, "hydrogen_bonds_accepted": 2, "angle_from_the_leaving_atom": 70}, {"atoms": "Zn6–O14", "group": "OH₂", "length_ang": 2.12, "bond_order": 0.12, "charge": -0.84, "hydrogen_bonds_accepted": 0, "angle_from_the_leaving_atom": 79}]}, {"point": "the products' complex", "molecules": "ZnH₈O₄F⁺ + GaH₄O₄⁻ + F⁻ + 2 H₂O", "free_energy_at_25_C_kJ_per_mol": {"ωB97M-V": -3.6, "PBE0-D3(BJ)": -2.0, "r²SCAN-D4": -17.0, "LC-ωPBE-D3(BJ)": 7.4, "ωB97M-V in C-PCM": -14.9}, "energy_without_thermal_terms_by_ωB97M-V_kJ_per_mol": -106.0, "centre": "Zn6", "centre's_charge": 1.57, "centre's_neighbours": [{"atoms": "Zn6–O5", "group": "OH(Ga), which leaves", "length_ang": 3.474, "bond_order": 0, "charge": -0.9, "hydrogen_bonds_accepted": 1}, {"atoms": "Zn6–O7", "group": "OH₂", "length_ang": 2.182, "bond_order": 0.11, "charge": -0.84, "hydrogen_bonds_accepted": 0}, {"atoms": "Zn6–O8", "group": "OH₂", "length_ang": 2.058, "bond_order": 0.14, "charge": -0.86, "hydrogen_bonds_accepted": 0}, {"atoms": "Zn6–O9", "group": "OH₂", "length_ang": 2.073, "bond_order": 0.14, "charge": -0.86, "hydrogen_bonds_accepted": 0}, {"atoms": "Zn6–F11", "group": "F", "length_ang": 1.901, "bond_order": 0.18, "charge": -0.88, "hydrogen_bonds_accepted": 0}, {"atoms": "Zn6–O12", "group": "OH₂", "length_ang": 2.211, "bond_order": 0.1, "charge": -0.83, "hydrogen_bonds_accepted": 0}]}], "barrier": {"at_25_C_kJ_per_mol": {"ωB97M-V": 24.4, "PBE0-D3(BJ)": 19.6, "r²SCAN-D4": 21.3, "LC-ωPBE-D3(BJ)": 22.4, "ωB97M-V in C-PCM": 23.4}, "range_over_the_methods_kJ_per_mol": 4.8, "that_range_as_percent_of_ωB97M-V's_barrier": 20, "by_ωB97M-V_it_runs": "from intermediate 2 to the products' complex", "its_parts_by_ωB97M-V_kJ_per_mol": {"energy_in_a_vacuum": 4.4, "the_continuum": 3.1, "zero_point_energy": 10.1, "thermal_enthalpy": -6.2, "minus_T_times_entropy": 13.0}, "the_same_rise_by_the_structures'_B3LYP-D4_kJ_per_mol": 8.6}, "rates": [{"celsius": 25, "barrier_by_ωB97M-V_kJ_per_mol": 24.4, "log10_of_the_rate_per_second_with_1_mol_per_L_of_etchant": {"ωB97M-V": 8.5, "PBE0-D3(BJ)": 9.4, "r²SCAN-D4": 9.1, "LC-ωPBE-D3(BJ)": 8.9, "ωB97M-V in C-PCM": 8.7}}, {"celsius": 80, "barrier_by_ωB97M-V_kJ_per_mol": 26.4, "log10_of_the_rate_per_second_with_1_mol_per_L_of_etchant": {"ωB97M-V": 9.0, "PBE0-D3(BJ)": 9.4, "r²SCAN-D4": 9.5, "LC-ωPBE-D3(BJ)": 8.3, "ωB97M-V in C-PCM": 9.1}}], "another_path": {"mechanism": "binding first: the metal takes a new group, beside its waters or in place of one, and the bond breaks afterwards", "points": ["the reactants' complex", "saddle 1", "intermediate 1", {"point": "saddle 4", "what": "Between the two ends of its descents, Zn6–O5 breaks.", "unstable_mode_per_cm": "68i", "that_mode_mostly_changes": ["O5–Zn6"], "free_energy_at_25_C_kJ_per_mol": {"ωB97M-V": 9.3, "PBE0-D3(BJ)": 15.8, "r²SCAN-D4": -1.9, "LC-ωPBE-D3(BJ)": 22.6, "ωB97M-V in C-PCM": -10.6}, "energy_without_thermal_terms_by_ωB97M-V_kJ_per_mol": -90.9, "centre": "Zn6", "centre's_charge": 1.57, "centre's_neighbours": [{"atoms": "Zn6–O5", "group": "OH(Ga), which leaves", "length_ang": 2.679, "bond_order": 0.04, "charge": -0.9, "hydrogen_bonds_accepted": 1}, {"atoms": "Zn6–O7", "group": "OH₂", "length_ang": 2.135, "bond_order": 0.12, "charge": -0.84, "hydrogen_bonds_accepted": 0, "angle_from_the_leaving_atom": 91}, {"atoms": "Zn6–O8", "group": "OH₂", "length_ang": 2.147, "bond_order": 0.12, "charge": -0.84, "hydrogen_bonds_accepted": 0, "angle_from_the_leaving_atom": 77}, {"atoms": "Zn6–O9", "group": "OH₂", "length_ang": 2.15, "bond_order": 0.12, "charge": -0.85, "hydrogen_bonds_accepted": 0, "angle_from_the_leaving_atom": 76}, {"atoms": "Zn6–F11", "group": "F", "length_ang": 1.943, "bond_order": 0.15, "charge": -0.9, "hydrogen_bonds_accepted": 0, "angle_from_the_leaving_atom": 171}, {"atoms": "Zn6–O12", "group": "OH₂", "length_ang": 2.112, "bond_order": 0.13, "charge": -0.84, "hydrogen_bonds_accepted": 0, "angle_from_the_leaving_atom": 81}]}, "the products' complex"], "barrier_at_25_C_kJ_per_mol": {"ωB97M-V": 37.3, "PBE0-D3(BJ)": 30.4, "r²SCAN-D4": 33.9, "LC-ωPBE-D3(BJ)": 33.0, "ωB97M-V in C-PCM": 27.6}}, "net_reaction": {"about": "That bond's reaction with the neutral reagent, between separate molecules in the continuum with no explicit water, each at 1 mol/L but for water, which is pure. The form of [OH][Zn](<-[OH2])(<-[OH2])[O][Ga]([OH])([OH])<-[OH2] that is used has OH(Ga) and OH(Ga)(Zn) in place of the named form's O(Ga)(Zn) and OH₂(Ga), since none was found that is clearly lower by ωB97M-V. Against eight measured equilibria, ωB97M-V's net reactions are 28 kJ/mol (109%) too favourable for the four in which HF replaces a borate's OH, and 6 (47%) off on average for the rest. Against the NBS tables (Wagman et al., J. Phys. Chem. Ref. Data 11, Suppl. 2, 1982), ωB97M-V in SMD hydrates a lone HF 14 kJ/mol (43%) too weakly, and a water 4 kJ/mol (16%) too strongly, which by itself makes the side with HF too high.", "smiles": "F + [OH][Zn](<-[OH2])(<-[OH2])[O][Ga]([OH])([OH])<-[OH2] >> [OH][Ga]([OH])([OH])<-[OH2] + [OH][Zn](<-[OH2])(<-[OH2])[F]", "free_energy_at_25_C_kJ_per_mol": {"ωB97M-V": 10.8, "PBE0-D3(BJ)": 18.4, "r²SCAN-D4": 17.7, "LC-ωPBE-D3(BJ)": 12.1, "CCSD(T)": 10.0, "ωB97M-V in C-PCM": 30.3}, "energy_without_thermal_terms_by_ωB97M-V_kJ_per_mol": 43.4}, "starts_in_the_search": 11421, "doubts": ["Some of these results are doubtful; see the notes after them."], "series": ["Zn(OH)(H₂O)₂ bound to a metal through O, in which what changes is the group that leaves", "Zn(OH)(H₂O)₂–OGa(OH)₂(H₂O) with each etchant"], "structures_ang": {"the separate cluster": ["O -1.766 -0.683 -3.042", "Zn -0.853 -0.131 -1.487", "O -1.655 1.372 -0.321", "O 0.998 0.694 -1.856", "O -0.300 -1.306 0.049", "Ga 0.773 -0.483 1.394", "O -0.470 0.799 1.933", "O 1.454 -1.656 2.628", "O 2.139 0.405 0.481", "H -2.630 -1.054 -2.815", "H -1.282 1.260 0.613", "H -2.621 1.342 -0.241", "H 1.544 0.648 -1.005", "H 0.982 1.625 -2.127", "H -0.065 1.530 2.424", "H 0.753 -2.093 3.135", "H 0.032 -2.173 -0.229", "H 2.968 -0.097 0.465"], "the reactants' complex": ["O -1.804 -2.255 -1.162", "Ga -2.009 -0.422 -1.484", "O -2.687 0.020 -3.146", "O -3.043 0.402 -0.162", "O -0.259 0.159 -1.179", "Zn 0.610 -0.058 0.677", "O 0.048 -2.140 0.776", "O 1.162 2.020 0.745", "O -1.204 0.430 1.794", "F 0.756 2.546 -1.706", "F -0.697 -1.702 3.247", "O 2.502 -0.515 -0.203", "O 1.452 -0.456 2.644", "O 2.838 1.141 -2.284", "H -2.646 -2.703 -0.998", "H -2.234 -0.467 -3.851", "H -0.688 -2.298 0.124", "H -3.906 -0.022 -0.045", "H -0.348 -2.195 1.685", "H 0.544 2.514 1.305", "H 1.007 2.352 -0.197", "H -1.261 -0.344 2.411", "H -1.987 0.387 1.181", "H -0.026 1.059 -1.513", "H 3.233 -0.405 0.424", "H 2.703 0.096 -0.968", "H 0.685 -0.951 3.068", "H 1.568 0.353 3.164", "H 3.628 1.699 -2.231", "H 2.064 1.754 -2.115"], "saddle 1": ["O 2.301 0.347 -0.802", "Ga -0.552 -1.397 -1.981", "O 1.156 -1.076 -2.674", "O -1.904 -1.303 -3.244", "O -0.673 -0.049 -0.682", "Zn 0.796 0.448 0.661", "O 2.231 1.669 1.742", "O 1.081 -1.332 1.681", "O -0.676 1.188 1.961", "F 1.269 2.753 -0.342", "F -2.569 -0.303 1.150", "O -1.239 -2.550 1.453", "O -0.787 3.700 0.883", "O -0.673 -3.061 -1.148", "H 2.211 1.287 -1.062", "H 1.593 -1.883 -2.985", "H 1.868 1.995 2.580", "H -1.853 -0.481 -3.755", "H 2.056 2.384 1.072", "H 1.760 -1.900 1.283", "H 0.219 -1.859 1.644", "H -1.504 0.658 1.737", "H -0.857 2.118 1.673", "H -1.492 -0.149 -0.133", "H -1.811 -1.737 1.388", "H -1.108 -2.825 0.508", "H -0.007 3.406 0.328", "H -1.520 3.810 0.260", "H -1.270 -3.658 -1.623", "H 1.956 -0.199 -1.575"], "intermediate 1": ["O 0.281 -2.834 1.791", "Ga -1.011 -2.317 0.548", "O -0.228 -2.314 -1.149", "O -2.544 -3.321 0.739", "O -1.223 -0.474 0.881", "Zn 0.406 0.847 0.831", "O 1.309 -0.101 -0.887", "O -0.836 2.080 -0.484", "O 1.446 -0.483 2.177", "F 1.843 2.212 0.902", "F 0.331 1.526 -2.707", "O -0.556 1.873 2.536", "O -1.375 -0.564 -3.005", "O 2.239 3.126 -1.564", "H -0.105 -3.220 2.591", "H 0.072 -3.184 -1.450", "H 0.864 -0.972 -1.049", "H -3.181 -3.137 0.032", "H 1.046 0.463 -1.660", "H -0.725 3.021 -0.282", "H -0.459 1.957 -1.404", "H 2.386 -0.552 1.954", "H 1.079 -1.414 2.106", "H -1.936 -0.080 0.357", "H -1.144 1.274 3.024", "H 0.087 2.185 3.193", "H -0.770 0.211 -2.944", "H -1.001 -1.215 -2.370", "H 1.585 2.599 -2.073", "H 2.119 2.808 -0.634"], "saddle 2": ["O 0.078 -2.568 2.148", "Ga -0.834 -2.259 0.551", "O 0.326 -2.547 -0.890", "O -2.425 -3.184 0.514", "O -0.994 -0.381 0.510", "Zn 0.659 0.789 0.832", "O 1.946 -0.474 -0.377", "O -0.630 2.222 1.795", "O 1.181 -0.217 2.608", "F 2.003 2.198 0.615", "F -0.454 1.358 -1.486", "O -2.002 3.058 -0.351", "O -0.481 -0.870 -2.976", "O 2.073 1.958 -2.051", "H -0.497 -2.903 2.852", "H 0.617 -3.464 -0.998", "H 1.463 -1.289 -0.680", "H -2.868 -3.092 -0.342", "H 2.156 0.043 -1.178", "H -0.098 2.967 2.114", "H -1.220 2.606 1.087", "H 2.140 -0.318 2.716", "H 0.810 -1.151 2.541", "H -1.242 -0.029 -0.365", "H -2.914 2.735 -0.394", "H -1.461 2.406 -0.886", "H -0.477 -0.024 -2.468", "H -0.201 -1.538 -2.312", "H 2.243 2.188 -1.107", "H 1.103 1.776 -2.021"], "intermediate 2": ["O 0.330 -2.792 1.694", "Ga -0.657 -2.598 0.122", "O 0.395 -2.718 -1.421", "O -2.132 -3.690 -0.051", "O -1.030 -0.760 0.220", "Zn 0.524 0.680 0.207", "O 1.937 -0.597 -0.909", "O -0.827 1.955 1.378", "O 1.214 -0.304 2.023", "F 1.988 2.041 0.374", "F -0.227 1.364 -1.579", "O -2.442 2.465 -0.806", "O -0.591 -0.748 -3.194", "O 1.035 3.962 1.776", "H 0.972 -3.516 1.648", "H 0.707 -3.609 -1.636", "H 1.483 -1.438 -1.191", "H -2.616 -3.763 0.786", "H 2.174 -0.147 -1.734", "H -0.318 2.762 1.628", "H -1.518 2.261 0.745", "H 2.181 -0.269 2.078", "H 0.980 -1.277 1.974", "H -1.678 -0.484 -0.443", "H -2.487 3.386 -1.102", "H -1.622 2.089 -1.230", "H -0.459 0.036 -2.609", "H -0.272 -1.503 -2.654", "H 1.518 3.262 1.248", "H 1.439 3.948 2.657"], "saddle 3": ["O -0.883 -0.392 -3.293", "Ga -0.840 -1.370 -1.702", "O -1.668 -3.024 -1.769", "O 0.955 -1.640 -1.222", "O -1.493 -0.326 -0.304", "Zn 0.433 1.138 0.880", "O 1.630 0.955 -0.920", "O -2.473 -0.967 2.047", "O -0.779 1.030 2.650", "F 1.823 2.191 1.806", "F -0.842 2.336 -0.050", "O 3.446 0.210 2.308", "O -0.168 2.174 -2.632", "O 1.080 -0.827 1.345", "H -1.737 -0.477 -3.742", "H -2.579 -2.955 -2.090", "H 1.156 1.435 -1.641", "H 1.407 -2.338 -1.717", "H 1.568 -0.001 -1.174", "H -2.109 -1.825 2.312", "H -2.147 -0.818 1.110", "H -1.448 0.297 2.551", "H -1.298 1.838 2.784", "H -1.625 0.614 -0.519", "H 2.916 1.047 2.198", "H 3.585 0.116 3.262", "H -0.552 2.318 -1.734", "H -0.503 1.284 -2.913", "H 1.997 -0.710 1.689", "H 1.149 -1.310 0.482"], "the products' complex": ["O 2.668 -0.739 1.176", "Ga 0.928 -1.342 0.875", "O -0.174 -0.228 1.912", "O 0.524 -3.072 1.437", "O 0.586 -1.133 -0.943", "Zn -0.907 1.995 -0.730", "O 0.100 2.338 1.175", "O 0.874 1.365 -1.543", "O -2.077 0.616 0.283", "F -2.076 -1.263 -1.498", "F -1.527 3.767 -1.032", "O -1.801 1.112 -2.549", "O 2.729 1.845 0.429", "O -2.042 -3.321 0.276", "H 3.325 -1.261 0.691", "H -0.310 -0.553 2.814", "H 0.044 1.453 1.623", "H 1.104 -3.731 1.026", "H 1.063 2.433 1.005", "H 0.827 0.360 -1.387", "H 1.635 1.650 -0.984", "H -2.202 -0.155 -0.340", "H -1.510 0.241 1.012", "H -0.365 -1.270 -1.160", "H -1.961 0.157 -2.310", "H -2.677 1.481 -2.740", "H 3.620 2.222 0.449", "H 2.808 0.894 0.728", "H -2.059 -2.585 -0.377", "H -1.147 -3.276 0.683"], "saddle 4": ["O 0.705 -3.033 2.134", "Ga 0.722 -1.332 1.400", "O 2.438 -0.620 1.191", "O -0.385 -0.269 2.491", "O -0.009 -1.136 -0.294", "Zn -1.204 1.243 -0.593", "O -0.208 2.013 1.131", "O -2.049 0.059 -2.172", "O -2.477 0.197 0.788", "F -2.559 -1.928 -0.695", "F -2.260 2.825 -0.989", "O 0.516 1.599 -1.767", "O 2.364 1.843 0.230", "O 1.247 -0.890 -2.583", "H 1.355 -3.610 1.706", "H 2.979 -0.728 1.987", "H -0.229 1.287 1.810", "H -0.299 -0.428 3.442", "H 0.749 2.138 0.931", "H -2.859 0.474 -2.506", "H -2.338 -0.795 -1.717", "H -2.646 -0.675 0.331", "H -1.897 -0.033 1.553", "H -0.870 -1.603 -0.393", "H 1.280 1.780 -1.169", "H 0.771 0.759 -2.228", "H 3.187 2.333 0.366", "H 2.497 0.922 0.608", "H 0.694 -1.283 -3.275", "H 0.785 -1.107 -1.719"]}, "notes_on_the_results": {"doubts": ["Another path's highest level is nearly as low, and its barrier differs by over 10 kJ/mol. Which of the two is taken is uncertain.", "The highest point of the climb is the products' complex, and no saddle, so the barrier is only a rough one."]}, "run_times": ["search by a learned potential (OrbMol-v2) plus a model of solvation (30 atoms): 857 s on 32 vCPUs (AMD EPYC).", "convergence of saddles, with the descents to their ends, by B3LYP-D4 in C-PCM water, in PySCF, 7 runs (30 atoms): 577 to 1,099 s each on 16 vCPUs (AMD EPYC, Intel Xeon).", "relaxation of the lowest candidates by B3LYP-D4 in C-PCM water, in PySCF, 9 runs (30 atoms): 66 to 615 s each on 16 vCPUs (AMD EPYC, Intel Xeon).", "search by a learned potential (OrbMol-v2) plus a model of solvation, 7 runs (12 to 30 atoms): 89 to 2,436 s each on 16 vCPUs (AMD EPYC, Intel Xeon).", "vibrations by B3LYP-D4 in C-PCM water, in PySCF, 12 runs (30 atoms): 832 to 1,288 s each on 32 vCPUs (AMD EPYC).", "def2-TZVPD single points in PySCF, in four functionals in SMD water, and in ωB97M-V also in C-PCM and a vacuum, 15 runs (30 atoms): 684 to 1,159 s each on 8 vCPUs (AMD EPYC, Intel Xeon).", "relaxation of the lowest candidates by B3LYP-D4 in C-PCM water, in PySCF (18 atoms): 276 s on 8 vCPUs (AMD EPYC).", "vibrations by B3LYP-D4 in C-PCM water, in PySCF (18 atoms): 367 s on 16 vCPUs (AMD EPYC).", "relaxation of the lowest candidates by B3LYP-D4 in C-PCM water, in PySCF, 7 runs (2 to 12 atoms): 12 to 272 s each on 4 vCPUs (AMD EPYC, Intel Xeon).", "vibrations by B3LYP-D4 in C-PCM water, in PySCF, 6 runs (2 to 12 atoms): 7 to 189 s each on 4 vCPUs (AMD EPYC, Intel Xeon).", "def2-TZVPD single points in PySCF, in four functionals in SMD water, and in ωB97M-V also in C-PCM and a vacuum, 6 runs (2 to 18 atoms): 11 to 334 s each on 4 vCPUs (AMD EPYC, Intel Xeon).", "search by a learned potential (OrbMol-v2) plus a model of solvation, 3 runs (2 to 10 atoms): 11 to 288 s each on 4 vCPUs (AMD EPYC)."]}